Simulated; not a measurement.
{"formula": "Ti6PdZn", "space_group": "Pm-3", "property": "Bader charges", "method": {"name": "r²SCAN, with Bader's analysis of the density", "program": "our DFT code", "known_error": "In our tests on over 100 crystals, our DFT code's and VASP's mean charges of an element differed by 0.01 e in the median, and by about 0.3 e at most, in perchlorates, where our DFT code's match a calculation with all the electrons."}, "notes": ["A Bader charge is not an oxidation state: in a salt it's usually smaller, and in an alloy it also counts how the atoms share the space.", "Our own script averages the atoms' charges, and gives any maximum of the density on a bond between two like atoms of a non-metal or metalloid to those atoms.", "Electrons between the atoms, as in an electride, count as an atom's unless the density has a maximum there."], "caution": "The crystal's structure or ground state is in some doubt; see the notes after the results.", "structure": {"cell": {"a": 5.05}, "sites": [["Ti", "6f", 0.2526, 0, 0.5], ["Pd", "1a", 0, 0, 0], ["Zn", "1b", 0.5, 0.5, 0.5]], "relaxed_in": "r²SCAN", "starting_structure": "a calculated one from the Open Quantum Materials Database"}, "values": {"mean_charges_e": {"Ti": 0.67, "Pd": -2.33, "Zn": -1.68}, "mean_basin_volumes_Å3": {"Ti": 13.6, "Pd": 25.6, "Zn": 21.7}}, "ground_state": {"method": "r²SCAN", "program": "our DFT code", "energy_above_hull_meV_per_atom": 10, "magnetic_order": "antiferromagnetic"}, "notes_on_the_results": {"notes": ["The remaining notes are on the crystal's structure and ground state.", "DFT often gives a metal weak moments that the real one lacks, so this one's may not be real.", "In its magnetic order, a distortion strains the crystal by up to 0.3% and shifts atoms by up to 0.02 Å, which is averaged out in the structure that is given."]}, "run_times": {"this_property": ["Our DFT code, r²SCAN single point with Bader charges (16 atoms, 7×7×7 k-mesh, spin-polarised): 46 s on 16 vCPUs (AMD EPYC)."]}}